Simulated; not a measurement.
{"formula": "Mn3RhP2", "space_group": "Pmc2_1", "property": "plasma frequency and Fermi velocity", "method": {"name": "r²SCAN", "program": "The DFT code and BoltzTraP2 26.3.1", "known_error": "In our tests on 28 metals, its plasma frequencies missed the measured ones by 13% in the median and were mostly too high, most of all in the magnets Fe and FeSn, at 1.7 and 2.6 times the measured."}, "notes": ["BoltzTraP2 interpolated the bands from 570 irreducible k-points. The sums over the Fermi surface are at 300 K, without spin–orbit coupling. The plasma frequency is Drude's, unscreened. All electrons are taken to have one mean free path λ, which isn't calculated. Correlations that make electrons heavier are left out.", "These are the figures of the magnetic order that is given, and can change much with that order.", "The remaining notes are on the crystal's structure and ground state.", "r²SCAN can give a metal moments that are too large, or that the real one lacks, and can choose the wrong order.", "r²SCAN's large moments on Mn made several metals' volumes over 5% too large in our tests."], "structure": {"cell": {"a": 3.66, "b": 7.098, "c": 6.189}, "sites": [["Mn", "2a", 0, 0.0828, 0], ["Mn", "2a", 0, 0.3176, 0.3882], ["Mn", "2b", 0.5, 0.423, 0.06], ["Rh", "2b", 0.5, 0.1794, 0.6756], ["P", "2a", 0, 0.3771, 0.7726], ["P", "2b", 0.5, 0.1314, 0.2877]], "relaxed_in": "r²SCAN", "starting_structure": "a calculated one, made by putting other elements into a structure from the Materials Project or the Crystallography Open Database and relaxing it with the learned potential PET-OMat"}, "values": {"plasma_frequency_eV": 1.99, "rms_fermi_velocity_1e5_m_per_s": 2.1, "resistivity_times_mean_free_path_1e-16_ohm_m2": 28.4, "lowest_plasma_frequency_eV": 1.62, "highest_plasma_frequency_eV": 2.19, "resistivity_times_mean_free_path_along_best_axis_1e-16_ohm_m2": 24.2, "resistivity_times_mean_free_path_along_worst_axis_1e-16_ohm_m2": 40.2, "spin_polarisation_of_current_percent": 19}, "ground_state": {"method": "r²SCAN", "program": "dft", "energy_above_hull_meV_per_atom": 7, "magnetic_order": "ferrimagnetic"}, "notes_on_the_results": {"notes": ["The plasma frequency is 2.19 eV along a, 2.10 along c and 1.62 along b, with a root mean square of 1.99.", "The resistivity times λ is 24.2 × 10⁻¹⁶ Ω m² along a, 25.3 along c and 40.2 along b, with a harmonic mean of 28.4.", "The mean plasma frequency is 1.53 eV for the majority spin and 1.26 eV for the minority spin, which add in squares. In these sums the two spins have 0.27 and 0.19 states per eV and atom, with root-mean-square velocities of 2.13 and 2.06 × 10⁵ m/s. With one relaxation time, the current's spin polarisation is 19%, in favour of the majority spin."]}, "run_times": {"this_property": ["r²SCAN single point with band energies, 6 runs (12 atoms, 540 k-points, spin-polarised): from 27 s (bands at 90 k-points) to 65 s (bands at 320 k-points) on 16 vCPUs (AMD EPYC), summing to 4.8 min.", "BoltzTraP2, band interpolation and Boltzmann transport, 3 runs (12 atoms): from 4 s (11 bands, 224 irreducible k-points) to 5 s (11 bands, 570 irreducible k-points) on 4 vCPUs (AMD EPYC), summing to 14 s.", "Together these used 77 vCPU-minutes."]}}